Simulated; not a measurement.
{"formula": "Na2AgInBr6", "space_group": "R3", "property": "Bader charges", "method": {"name": "r²SCAN+rVV10, with Bader's analysis of the density", "program": "our DFT code", "known_error": "In our tests on over 100 crystals, our DFT code's and VASP's mean charges of an element differed by 0.01 e in the median, and by about 0.3 e at most, in perchlorates, where our DFT code's match a calculation with all the electrons."}, "notes": ["A Bader charge is not an oxidation state: in a salt it's usually smaller, and in an alloy it also counts how the atoms share the space.", "Our own script averages the atoms' charges, and gives any maximum of the density on a bond between two like atoms of a non-metal or metalloid to those atoms.", "The remaining notes are on the crystal's structure and ground state.", "r²SCAN+rVV10 puts Cu's and Ag's filled d levels too high, so such a compound's gap is typically 1 to 2 eV too narrow, and can close."], "structure": {"cell": {"a": 7.16, "c": 19.015}, "sites": [["Na", "3a", 0, 0, 0], ["Na", "3a", 0, 0, 0.4907], ["Ag", "3a", 0, 0, 0.1964], ["In", "3a", 0, 0, 0.688], ["Br", "9b", 0.0037, 0.3745, 0.4323], ["Br", "9b", 0.0403, 0.6825, 0.2674]], "relaxed_in": "r²SCAN+rVV10", "starting_structure": "a calculated one from the Alexandria database"}, "values": {"mean_charges_e": {"Na": 0.87, "Ag": 0.56, "In": 1.52, "Br": -0.64}, "mean_basin_volumes_Å3": {"Na": 9.6, "Ag": 20.2, "In": 15.4, "Br": 37.4}}, "ground_state": {"method": "r²SCAN+rVV10", "program": "our DFT code", "energy_above_hull_meV_per_atom": 23, "magnetic_order": "none"}, "run_times": {"this_property": ["Our DFT code, r²SCAN+rVV10 single point with Bader charges (10 atoms, 162 k-points): 48 s on 4 vCPUs (Intel Xeon)."]}}